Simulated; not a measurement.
{"formula": "CuSnAsS4", "space_group": "Imma", "property": "spin–orbit splittings at the band edges", "method": {"name": "r²SCAN with spin–orbit coupling", "program": "dft", "known_error": "In our tests on 11 semiconductors with no atom heavier than tellurium, r²SCAN's split-off energies were typically 5% under the measured ones (in Carrier and Wei, arXiv:cond-mat/0403409), while its gaps are usually too narrow, and its spin splittings have had only one test against measurement (Sakano et al., arXiv:1205.3005)."}, "notes": ["The bands, and so the gap, were made self-consistent with spin–orbit coupling, with no atom moved.", "The crystal has an inversion, which with time reversal keeps every level twofold, so no band's spins are split.", "Coordinates of k are in the reciprocal axes of the conventional cell.", "The remaining notes are on the crystal's structure and ground state.", "r²SCAN puts Cu's and Ag's filled d levels too high, so such a compound's gap is typically 0.6 to 1.1 eV too narrow, and can close."], "structure": {"cell": {"a": 7.319, "b": 7.501, "c": 10.314}, "sites": [["Cu", "4e", 0, 0.25, 0.634], ["Sn", "4a", 0, 0, 0], ["As", "4c", 0.25, 0.25, 0.25], ["S", "8h", 0, 0.0071, 0.2481], ["S", "8i", 0.2452, 0.25, 0.9989]], "relaxed_in": "r²SCAN", "starting_structure": "a calculated one from the Alexandria database"}, "values": {"r²SCAN_gap_without_the_coupling_eV": 0.29, "r²SCAN_gap_with_the_coupling_eV": 0.29, "valence_top_at": "near k = (0.29, 0.57, 0.01)", "conduction_bottom_at": "Γ", "valence_spin_splitting_meV": 0, "valence_spin_splitting_coefficient_α_eV_Å": 0, "conduction_spin_splitting_meV": 0, "conduction_spin_splitting_coefficient_α_eV_Å": 0}, "ground_state": {"method": "r²SCAN", "program": "dft", "energy_above_hull_meV_per_atom": 60, "magnetic_order": "none"}, "notes_on_the_results": {"notes": ["Without the coupling, neither edge is a threefold level that lies clear of the other bands, so no split-off energy is given."]}, "run_times": {"this_property": ["r²SCAN+SOC single point with band energies (14 atoms, 72 k-points, with a search for the band edges over many further k-points): 22 s on 16 vCPUs (AMD EPYC)."]}}